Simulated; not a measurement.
{"formula": "K3WN3", "space_group": "Cmcm", "property": "refractive index and optical absorption", "method": {"name": "r²SCAN by independent particles, moved to HSE06's gap, without excitons, local fields, phonons or spin–orbit coupling", "program": "dft", "known_error": "In our tests on 54 crystals with direct gaps over 1.2 eV, it missed the refractive index measured below the gap by 3% on average, while Abbe numbers were about a quarter too high, and absorption near the edge was often only half the measured."}, "notes": ["If p, d or f levels of W form a band edge, spin–orbit coupling mixes them, which can shrink the spread between polarisations.", "The onsets share the error of HSE06's gap. In our tests on 150 semiconductors to which it gave 1 to 4 eV, HSE06 missed the measured gap by 0.3 eV on average, and was up to about 1 eV too narrow in ionic ones.", "The remaining notes are on the crystal's structure and ground state.", "The gap in r²SCAN is typically 20 to 30% too narrow, by our tests."], "structure": {"cell": {"a": 12.137, "b": 7.096, "c": 6.458}, "sites": [["K", "4c", 0, 0.3618, 0.25], ["K", "8e", 0.2363, 0, 0], ["W", "4c", 0, 0.8493, 0.25], ["N", "4a", 0, 0, 0], ["N", "8g", 0.1229, 0.7021, 0.25]], "relaxed_in": "r²SCAN", "starting_structure": "a guess, made by putting other elements into another crystal's structure, and relaxing or resizing it with learned potentials"}, "values": {"refractive_index_at_long_wavelengths": 2.11, "electronic_permittivity": 4.47, "refractive_index_at_589_nm": 2.28, "refractive_index_at_589_nm_by_polarisation": {"along a": 2.25, "along b": 2.16, "along c": 2.42}, "birefringence_at_long_wavelengths": 0.099, "birefringence_at_589_nm": 0.26, "abbe_number": null, "onset_of_direct_absorption_at_1_per_μm_eV": 2.61, "onset_above_band_gap_eV": 0.12, "onset_of_direct_absorption_at_10_per_μm_eV": 2.74, "direct_absorption_at_589_nm_per_μm": 0, "efficiency_of_an_ideal_solar_cell_0.5_μm_thick_by_direct_absorption_percent": 10.0}, "ground_state": {"method": "r²SCAN", "program": "dft", "energy_above_hull_meV_per_atom": 0, "magnetic_order": "none"}, "notes_on_the_results": {"notes": ["Every transition is moved up by 0.59 eV, which makes the least direct gap 2.58 eV, as in HSE06. The band gap in HSE06 is 2.49 eV, and without phonons nothing is absorbed between the two.", "The transition across r²SCAN's least direct gap, at Γ, is allowed: its Kane energy 2|p|²/m is 1.40 eV, as a mean over polarisations (0.00 along a, 0.00 along b and 4.2 along c). That is summed over the 2 transitions within about 0.03 eV of the lowest.", "Some polarisation reaches 1 per μm at 2.59 eV, and at 3.43 eV all of them do, a spread of 0.84 eV. By axis, it is first reached at 2.73 eV along a, 3.43 eV along b and 2.59 eV along c.", "Up to 10 eV, the mean ε₂, smoothed by 0.1 eV, has peaks of 2.4 at 3.0 eV, 6.3 at 4.3 eV and 4.0 at 8.6 eV.", "The mean index rises by 0.2650 from 656 to 486 nm, for an Abbe number of 4.8, which doesn't count, since the crystal absorbs at or near those wavelengths.", "Sunlight (AM1.5G) offers 6.3 mA/cm² above the band gap of 2.49 eV, of which a film 500 nm thick on a mirror, with no reflection at its front, absorbs 5.0 by direct transitions. With only the radiative loss of a perfect absorber with that gap, a film's efficiency would be 10.0%."]}, "run_times": {"this_property": ["HSE06 single point with band energies (14 atoms, 36 k-points, bands at 5 k-points): 18 s on 16 vCPUs (AMD EPYC).", "r²SCAN single point with independent-particle optics (14 atoms, 72 k-points, 36-point k-mesh for the optics, 120 bands, k·p interpolation between the k-points): 45 s on 4 vCPUs (AMD EPYC).", "r²SCAN single point with independent-particle optics (14 atoms, 72 k-points, 1 k-point for the optics, 33 empty bands): 12 s on 4 vCPUs (AMD EPYC).", "Together these used 8.6 vCPU-minutes."]}}